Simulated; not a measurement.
{"formula": "MgZnTe2", "space_group": "Pmc2_1", "property": "spontaneous polarisation and its reversal", "method": {"name": "r²SCAN+rVV10, with a search for a non-polar structure from which the Berry phase could be followed, at 0 K", "program": "The DFT code, with our own scripts for that search", "known_error": "In our tests on eight crystals a second program repeated the reference's energy within about 4 meV per atom, but those references all had sound paths to their crystals, and lay less than 200 meV per atom above them."}, "notes": ["The reference was relaxed with its symmetry held, and is given with its own axes, origin and order of sites.", "The search went on to far references, which take a large shear, or a shift of over 1.2 Å for some atom or 0.56 Å as a root mean square.", "Of four far references that were found, DFT was given only the two that a learned potential, PET-OMat, chose after relaxing each itself. No value here is the potential's.", "References were sought only in the crystal's primitive cell. An antipolar order that needs a larger cell wasn't tried, and could lie far lower, even below the crystal.", "Spin–orbit coupling, which the path leaves out, may narrow the gap along it, and if it closes the gap the polarisation doesn't hold.", "The remaining notes are on the crystal's structure and ground state.", "The gap in r²SCAN+rVV10 is typically 20 to 30% too narrow, by our tests.", "With spin–orbit coupling a gap in r²SCAN+rVV10 is usually too narrow, so it needn't be nearer the real one than the gap without."], "caution": "Some of these results are doubtful; see the notes after them.", "structure": {"cell": {"a": 4.402, "b": 7.691, "c": 7.265}, "sites": [["Mg", "2a", 0, 0.1698, 0], ["Zn", "2b", 0.5, 0.3372, 0.4986], ["Te", "2a", 0, 0.1757, 0.3836], ["Te", "2b", 0.5, 0.3449, 0.8629]], "relaxed_in": "r²SCAN+rVV10", "starting_structure": "a calculated one from the Alexandria database"}, "values": {"spontaneous_polarisation_μC_per_cm2": null, "switching_barrier_upper_bound_meV_per_atom": null, "polar_well_depth_upper_bound_meV_per_atom": null, "ideal_switching_field_upper_bound_MV_per_cm": null, "reference_energy_above_the_crystal_meV_per_atom": 163, "reference_structure": {"space_group": "Pmma", "cell": {"a": 6.373, "b": 4.614, "c": 8.137}, "sites": [["Mg", "2e", 0.25, 0, 0.1686], ["Zn", "2f", 0.25, 0.5, 0.6649], ["Te", "2e", 0.25, 0, 0.8251], ["Te", "2f", 0.25, 0.5, 0.3468]]}}, "ground_state": {"method": "r²SCAN+rVV10", "program": "dft", "energy_above_hull_meV_per_atom": 21, "magnetic_order": "none"}, "notes_on_the_results": {"notes": ["No firm polarisation or barrier is given. The reference is a non-polar structure halfway to the reversed crystal, but it has no gap, or one under 0.15 eV, in r²SCAN+rVV10 (whose gaps are usually too narrow). Followed across the little gap that is left, its path gives a polarisation of 47.2 μC/cm² along +c and a barrier of 163 meV per atom, which are too unsure to be given as values. Each atom is taken straight to a nearby place of its kind in the reversed copy, so routes on which a group turns far, and most on which layers slide, aren't tried.", "With no firm path to it, a reference this high says little of how firmly the crystal is polar, and no depth is given for the polar well.", "A far one, in space group P4/mmm, lies 175 meV per atom above the crystal. It gives no polarisation, since it has no gap, or one under 0.15 eV, in r²SCAN+rVV10 (whose gaps are usually too narrow)."]}, "run_times": {"this_property": ["r²SCAN+rVV10 relaxation, 2 runs (8 atoms, 54 k-points): 24 s (8 steps) and 27 s (11 steps) on 4 vCPUs (AMD EPYC).", "r²SCAN+rVV10 relaxation, 5 runs (8 atoms): from 9 s (80 k-points, 4 steps) to 15 s (84 k-points, 7 steps) on 16 vCPUs (AMD EPYC), summing to 61 s.", "r²SCAN+rVV10 single point, 2 runs (8 atoms): 15 s (160 k-points) and 18 s (225 k-points) on 4 vCPUs (AMD EPYC).", "r²SCAN+rVV10 single point with band energies (8 atoms, 96 k-points, bands at 116 k-points): 11 s on 16 vCPUs (AMD EPYC).", "r²SCAN+rVV10 single point with band energies (8 atoms, 96 k-points, bands at 4 k-points): 9 s on 4 vCPUs (AMD EPYC).", "r²SCAN+rVV10 single point with Berry-phase polarisation, 7 runs (8 atoms, 270 k-points): 20 to 27 s each on 4 vCPUs (AMD EPYC), summing to 2.9 min.", "The learned potential PET-OMat, screening of polarisation-switching paths (8 atoms, 4 paths): 25 s on 4 vCPUs (AMD EPYC).", "Together these used 39 vCPU-minutes."]}}